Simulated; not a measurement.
{"step": "Rh(CH2CHCH2)* → Rh* + CH2CHCH2*", "face": "Rh(111)", "about": "Part of a network of reactions for the thermal atomic layer deposition of Rh on itself. The slab was cut from the crystal at rev-vdW-DF2's lattice (a = 3.811 Å), and is 6.6 Å thick, with its lowest 50% of atoms held. In rev-vdW-DF2's tests of this slab with Cl, CO and an adatom, a finer k-mesh than the energies' moved an energy of adsorption by up to 0.01 eV (0.6%), a wider cell (where the site was the same) by 0.04 eV (2.1%), and more held layers by 0.06 eV (3.0%), where the percentages are of those energies' mean size. The clean slab has no moment in rev-vdW-DF2, but r²SCAN+rVV10 has a magnetic state that is 3 meV an atom lower, which isn't used.", "method": "Plane-wave PAW DFT in our DFT code. rev-vdW-DF2 made the structures and vibrations, from starts that learned potentials proposed, and r²SCAN+rVV10, optB88-vdW and RPBE are single points on those structures. optB88-vdW is close kin to rev-vdW-DF2, so their agreement shows little, and RPBE has no dispersion, so it binds large fragments too weakly. A star marks what is adsorbed. Each fragment is alone in its cell on a clean face, where a film that grows is crowded and rough. Energies are electronic, with no zero-point energy unless they say so. The slab is Rh64, with its lowest 32 atoms held, in a cell of 1.01 nm² by 25 Å, with a dipole correction. Its k-mesh is 2×2 shifted for structures and 3×3 shifted for energies, which are extrapolated from a Gaussian smearing of 0.2 eV. Each energy had a search for lower electronic states. rev-vdW-DF2's also tested for a magnet, and the other methods have spin only where it found one. Wavenumbers are with the slab held still, so by the reduced mass the stretch of a bond to one of its atoms is too low, by up to about half where that atom is much the lighter. Reactants and products are each at their lowest found, and apart, from runs that aren't among those timed here. Atoms count as bonded within 1.22 times the sum of their covalent radii plus 0.1 Å, and hollows of different stacking aren't told apart.", "search": "The learned potential PET-MAD began 32 scans, and refined the lowest, which it also tried at 24 other places. Another learned potential climbed from 32 copies of the lowest tops. DFT tried 4 of the lowest paths, and a lower one may exist. Moves between sites and conformers are taken to be faster than the step. One calculator jumped between all these structures, which is the likely cause of any warning on its trajectory's energy.", "known_errors": ["Against 15 barriers of small molecules on Ru, Rh, Ir and NiAl, derived from measurements (three are those of functionals that match molecular beams, one of them RPBE), the mean absolute error was 0.41 eV (46% of the mean size) in rev-vdW-DF2, 0.50 (55%) in r²SCAN+rVV10, 0.35 (39%) in optB88-vdW and 0.16 (18%) in RPBE. On average rev-vdW-DF2 put the 7 from the gas 0.56 eV (77%) too low, the 5 splittings on the surface 0.29 eV (31%) too low and the 3 recombinations 0.28 eV (22%) too high. In rev-vdW-DF2, 29 differences between them of over 0.2 eV (0.87 on average) were 58% off, and 86% had the right sign. So rev-vdW-DF2 missed our pass mark (0.2 eV and 25%, with differences under 50% off and 85% right in sign). RPBE met it. Trends between faces are barely tested. No measured case had a halogen, a precursor or a large ligand, or was on Mo or a silicide.", "In all 26 whole reactions that were checked against tabulated enthalpies (of metal halides, carbonyls and RuO₄), all four methods put the way from the gaseous precursor to the film too far uphill, by a mean 1.6 to 1.9 eV a molecule (47% to 57% of the mean size). Their spread doesn't show this error, and how it's shared among the steps is unknown.", "A random 162 steps were searched again on PET-MAD alone, about three times as hard and from another seed. In rev-vdW-DF2 its top was over 0.1 eV lower (about 14% of a typical barrier) in 24, and that much higher in 11. Only 10 of the lower ones were converged saddles that lead to the products, and those were at most 0.5 eV lower.", "As a test of the program alone, VASP made r²SCAN+rVV10 single points on the same structures for 1099 steps of smaller fragments without spin. Its barriers differed from our DFT code's by a mean 0.004 eV (0.6% of their mean size), and by at most 0.03."], "outcome": "The top is a saddle that was converged on DFT's forces, with a negative curvature along its mode. DFT relaxations from its two sides gave the structures before and after it. Those could stop at 0.05 eV/Å, so either may be a shelf and no true minimum.", "top_above_the_reactants_eV": {"rev-vdW-DF2": 0.38, "r²SCAN+rVV10": 0.34, "optB88-vdW": 0.41, "RPBE": 0.82, "range": "0.48 eV, 98% of their mean size (0.07 eV without RPBE)"}, "reaction_energy_eV": {"rev-vdW-DF2": 0.16, "r²SCAN+rVV10": 0.1, "optB88-vdW": 0.17, "RPBE": 0.56, "range": "0.46 eV, 186% of their mean size (0.07 eV without RPBE)", "signs": "agree"}, "rates": {"about": "By transition-state theory, at kT/h over the highest in free energy of the top and the two sides, with no tunnelling, diffusion or count of equivalent paths. Where two fragments meet, a constant is per site, and is to be multiplied by both coverages. The adsorbate's atoms vibrate harmonically on a rigid slab, with imaginary modes and those under 50 cm⁻¹ raised to that, which understates the entropy of what is loosely bound.", "°C": [200, 300, 400], "forward": {"rev-vdW-DF2_zero_point_change_to_the_top_eV": -0.07, "rev-vdW-DF2_prefactor_over_the_top_at_300_°C_per_s": "6.3e+11", "log10_rate_constant_per_s": {"rev-vdW-DF2": [8.5, 9.1, 9.5], "r²SCAN+rVV10": [9.0, 9.5, 9.8], "optB88-vdW": [8.1, 8.8, 9.2], "RPBE": [3.8, 5.2, 6.2], "range": [5.2, 4.3, 3.6], "range_without_RPBE": [0.9, 0.7, 0.6]}}, "backward": {"rev-vdW-DF2_zero_point_change_to_the_top_eV": -0.05, "rev-vdW-DF2_prefactor_over_the_top_at_300_°C_per_s": "1.6e+12", "log10_rate_constant_per_s": {"rev-vdW-DF2": [10.3, 10.7, 10.9], "r²SCAN+rVV10": [10.2, 10.5, 10.8], "optB88-vdW": [10.1, 10.5, 10.8], "RPBE": [9.9, 10.3, 10.6], "range": [0.4, 0.4, 0.3], "range_without_RPBE": [0.2, 0.2, 0.1]}}}, "in_rev-vdW-DF2": {"apart": {"Rh(CH2CHCH2)*": "Rh to 3 Rh", "Rh*": "Rh to 3 Rh", "CH2CHCH2*": "C to 1 Rh (×3)"}, "along_the_path": {"before": {"eV_against_the_top_on_the_structures_mesh": -0.31, "parting_Rh1–C2_Å": 2.02, "bonded": "Rh to 3 Rh; C to 1 Rh (×2)"}, "top": {"eV_against_the_top_on_the_structures_mesh": 0.0, "parting_Rh1–C2_Å": 2.18, "bonded": "Rh to 4 Rh; C to 1 Rh (×3)"}, "after": {"eV_against_the_top_on_the_structures_mesh": -0.11, "parting_Rh1–C2_Å": 3.15, "bonded": "Rh to 3 Rh; C to 1 Rh (×3)"}}, "at_the_top": {"bonds_to_the_slab_Å": {"Rh1–Rh(s)": [2.43, 2.46, 2.81, 3.03], "C2–Rh(s)": [2.37], "C5–Rh(s)": [2.17], "C7–Rh(s)": [2.12]}, "own_bonds_Å": {"Rh1–C2": 2.18, "C2–H3": 1.13, "C2–H4": 1.1, "C2–C5": 1.44, "C5–H6": 1.1, "C5–C7": 1.47, "C7–H8": 1.1, "C7–H9": 1.1}, "bader_charge_e": -0.09, "bader_charges_e": {"Rh1": 0.09, "C2": -0.17, "H3": 0.02, "H4": 0.05, "C5": -0.07, "H6": 0.04, "C7": -0.1, "H8": 0.03, "H9": 0.03}, "work_function_eV": {"clean": 5.43, "with_it": 4.62}, "d_band_centre_of_the_bonded_atoms_when_clean_eV": -1.77, "largest_move_of_a_slab_atom_Å": 0.25, "wavenumbers_cm-1": "103i 84 100 115 124 170 262 375 420 505 638 656 860 896 922 971 991 1147 1175 1291 1365 1401 2607 2950 2983 2993 3030", "structure_Å": "Rh1 0.00 0.00 1.94; C2 -1.50 1.47 2.52; H3 -1.41 0.61 3.26; H4 -0.86 2.33 2.74; C5 -2.88 1.80 2.24; H6 -3.63 1.04 2.47; C7 -3.35 3.19 2.17; H8 -4.36 3.34 2.57; H9 -2.63 3.93 2.55; Rh(s) -0.91 -1.11 -0.01; Rh(s) -2.16 1.29 0.25; Rh(s) 1.83 -1.02 0.07; Rh(s) 0.54 1.40 -0.02; Rh(s) -3.53 3.63 0.11"}}, "run_times": ["a search for a fragment's poses with the learned potential PET-MAD (73 atoms): 285 s on 16 vCPUs (AMD EPYC).", "a search for a step's saddles with the learned potential PET-MAD (73 atoms): 930 s on 16 vCPUs (AMD EPYC).", "rev-vdW-DF2 search for a saddle and its ends in our DFT code, with the learned potential PET-MAD choosing the steps, 2 runs (73 atoms): 355 to 694 s each on 16 vCPUs (AMD EPYC).", "rev-vdW-DF2 relaxation of a slab in our DFT code (64 atoms): 27 s on 16 vCPUs (AMD EPYC).", "rev-vdW-DF2 single point on a slab in our DFT code, with a search for lower electronic states, 3 runs (64 to 73 atoms): 18 to 298 s each on 16 vCPUs (AMD EPYC).", "r²SCAN+rVV10 single point on a slab in our DFT code, with a search for lower electronic states, 2 runs (64 to 73 atoms): 101 to 133 s each on 16 vCPUs (AMD EPYC).", "optB88-vdW single point on a slab in our DFT code, with a search for lower electronic states, 2 runs (64 to 73 atoms): 40 to 48 s each on 16 vCPUs (AMD EPYC).", "RPBE single point on a slab in our DFT code, with a search for lower electronic states, 2 runs (64 to 73 atoms): 29 to 37 s each on 16 vCPUs (AMD EPYC).", "searches for saddles and their ends with a learned potential, and not DFT (73 atoms): 36 s on one shared H100.", "rev-vdW-DF2 force constants of an adsorbate by finite differences in our DFT code, 2 runs (73 atoms): 309 to 592 s each on 16 vCPUs (AMD EPYC)."]}